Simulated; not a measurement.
{"formula": "Y2AgSn", "space_group": "Amm2", "property": "relaxed structure and formation energy", "method": {"name": "r²SCAN", "program": "dft", "known_error": "On alloys and other crystals with few anions or none in our tests, it missed measured formation enthalpies by 0.05 eV per atom and volumes by 1.5% on average. Its competing phases and elements may have used any of our builds. Put on one zero, their energies agreed within 0.13 meV per atom in nine of ten, but about one magnetic run in fifty ended in another state."}, "notes": ["A learned potential took the relaxation's first steps, and DFT finished it. No distortion of lower symmetry was looked for, except any that an order of spins or orbitals brings, so the crystal may be unstable against one.", "The values with spin–orbit coupling rest on a further run, with no atom moved. All the others leave it out.", "The hull is built from a list of measured and predicted phases of these elements, in the same method. Most of those were relaxed by a learned potential and then loosely by DFT, which in a few left the potential's cell as it was.", "In our tests the cohesive energies of 22 transition metals missed by 0.4 eV per atom on average, and a compound carries its elements' errors in proportion.", "The states at the Fermi level are averaged over about 0.1 eV.", "A label such as Y1 counts that element's sites, in the structure's order.", "The formation energy is relative to hcp Y (ferromagnetic in r²SCAN, unlike the real metal; the moments lower that metal by about 40 meV per Y atom), fcc Ag and grey Sn.", "r²SCAN puts grey tin, the reference for Sn, about 0.1 eV per atom too far below white tin, the metal (against the real difference in Mehl et al., arXiv:2010.07168). So a metal's formation energy can be about 0.1 eV too high for each Sn atom, as our fit to measured intermetallics also finds, with a wide scatter. That changes its energy above the hull only where elemental Sn is a competing phase."], "structure": {"cell": {"a": 4.445, "b": 4.228, "c": 11.323}, "sites": [["Y", "2a", 0, 0, 0], ["Y", "2b", 0.5, 0, 0.2795], ["Ag", "2a", 0, 0, 0.7253], ["Sn", "2b", 0.5, 0, 0.5594]], "relaxed_in": "r²SCAN", "before_relaxation": {"source": "a guess, made by putting other elements into a known structure and scaling its cell", "space_group": "Amm2", "cell": {"a": 4.418, "b": 4.228, "c": 11.343}, "sites": [["Y", "2a", 0, 0, 0], ["Y", "2b", 0.5, 0, 0.2818], ["Ag", "2a", 0, 0, 0.7355], ["Sn", "2b", 0.5, 0, 0.5618]]}}, "values": {"formation_energy_eV_per_atom": -0.6, "energy_above_hull_meV_per_atom": 68, "cohesive_energy_eV_per_atom": 4.19, "band_gap_eV": 0.0, "states_at_fermi_level_per_eV_per_atom": 0.5, "unenhanced_sommerfeld_coefficient_mJ_per_K2_per_mol_of_atoms": 1.18, "density_g_per_cm3": 6.31, "volume_Å3_per_atom": 26.6, "magnetic_order": "none", "formation_energy_with_spin_orbit_eV_per_atom": -0.603, "band_gap_with_spin_orbit_eV": 0.0, "states_at_fermi_level_with_spin_orbit_per_eV_per_atom": 0.5, "dimensions_of_bonding": 3, "is_polar": true, "nearest_neighbours_Å": {"Ag–Sn": 2.91, "Y–Ag": 3.11}, "neighbours": {"Y1": "3 Ag (1 at 3.11 and 2 at 3.31 Å) and 4 Sn at 3.14 Å", "Y2": "4 Ag at 3.13 Å and 3 Sn (1 at 3.17 and 2 at 3.27 Å)", "Ag": "2 Sn at 2.91 Å and 7 Y (1 at 3.11, 4 at 3.13 and 2 at 3.31 Å)", "Sn": "2 Ag at 2.91 Å and 7 Y (4 at 3.14, 1 at 3.17 and 2 at 3.27 Å)"}, "shortest_distances_of_other_pairs_Å": {"Y–Y": 3.87}, "lowest_mixture_of_other_formulas": [{"formula": "Y5Sn3", "space_group": "P6_3/mcm", "share_of_atoms": 0.571, "formation_energy_eV_per_atom": -0.866, "structure_is_from": "the Materials Project"}, {"formula": "YAg2", "space_group": "I4/mmm", "share_of_atoms": 0.321, "formation_energy_eV_per_atom": -0.315, "structure_is_from": "the Materials Project"}, {"formula": "YAgSn", "space_group": "P6_3mc", "share_of_atoms": 0.107, "formation_energy_eV_per_atom": -0.666, "structure_is_from": "the Materials Project"}], "energy_above_that_mixture_meV_per_atom": 68}, "notes_on_the_results": {"notes": ["Another structure of this formula, one built by analogy in space group Fm-3m, lies 23 meV per atom above the crystal.", "No lower state came from starting with parallel or opposed spins."]}, "run_times": {"relaxation_and_ground_state": ["The learned potential PET-MAD, first guess at the structure, which DFT may not use (4 atoms): 10 s on 4 vCPUs (AMD EPYC).", "r²SCAN single point, 10 runs: from 8 s (4 atoms, 288 k-points, light settings) to 56 s (8 atoms, 144 k-points, spin-polarised, light settings) on 4 vCPUs (AMD EPYC), summing to 4.2 min.", "r²SCAN relaxation (4 atoms, 420 k-points, 5 steps): 22 s on 4 vCPUs (AMD EPYC).", "r²SCAN relaxation (4 atoms, 1,944 k-points, 4 steps): 19 s on 16 vCPUs (AMD EPYC).", "r²SCAN single point with band energies (4 atoms, 400 k-points, bands at 351 k-points): 25 s on 4 vCPUs (AMD EPYC).", "r²SCAN single point with density of states (4 atoms, 1,500 k-points): 41 s on 4 vCPUs (AMD EPYC).", "r²SCAN+SOC single point with density of states (4 atoms, 1,500 k-points): 43 s on 16 vCPUs (AMD EPYC).", "Together these used 40 vCPU-minutes."]}}